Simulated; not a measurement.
{"formula": "Mo3Cr2MnB4", "space_group": "Amm2", "property": "surface energy and work function", "of": {"face": "(1 1 3)", "terminations": ["Cr, with MoB2 at 0.70 Å beneath it as cut", "MoB, with B at 0.15 Å beneath it as cut"]}, "method": {"name": "r²SCAN on a slab", "program": "dft", "known_error": "In our r²SCAN tests on four faces of Fe and Ni, work functions were 0.25 to 1.0 eV too low, and Fe's mean surface energy matched measurement; other magnets' are untested."}, "notes": ["The surface stress is rough: in our test on one face of a metal, it went from 0.8 to 1.9 N/m with the mesh and the thickness.", "The moments are sizes, for each element's outermost atoms, however deep those lie. Each is within a sphere whose radius is about 0.4 of its atom's shortest bond, so a change in that bond at the face changes the value by that alone.", "The slab's two sides differ, so its energy and stress are their means, and any pair of numbers is in the order of the terminations.", "The slab is bare and stoichiometric. A learned potential (PET-OMat) chose its cut and starting positions, from which r²SCAN relaxed it, with its middle held. A reconstruction may have been missed, and no other thickness was tried.", "The remaining notes are on the crystal's structure and ground state.", "r²SCAN puts the magnetic metals Cr, Fe and Co too low in energy beside many of their compounds, so one that has been made can seem unstable, most of all where that element is among its competing phases.", "r²SCAN can give a metal moments that are too large, or that the real one lacks, and can choose the wrong order."], "caution": "Some of these results are doubtful; see the notes after them.", "structure": {"cell": {"a": 3.097, "b": 8.17, "c": 8.089}, "sites": [["Mo", "2a", 0, 0, 0], ["Mo", "4d", 0, 0.1778, 0.3254], ["Cr", "4e", 0.5, 0.2487, 0.5749], ["Mn", "2a", 0, 0, 0.6487], ["B", "2b", 0.5, 0, 0.2115], ["B", "2b", 0.5, 0, 0.4461], ["B", "4e", 0.5, 0.1124, 0.8188]], "relaxed_in": "r²SCAN", "starting_structure": "a calculated one, made by putting other elements into a structure from the Materials Project or the Crystallography Open Database and relaxing it with the learned potential PET-OMat", "slab": {"atoms": 120, "thickness_A": 11.8, "surface_cell": {"a": 8.74, "b": 12.32, "gamma": 105.5}}}, "values": {"mean_surface_energy_J_per_m2": 2.86, "work_function_eV": [4.2, 4.5], "mean_tensile_surface_stress_averaged_over_directions_N_per_m": 2.2, "outer_atoms_move_out_from_slab_middle_A": [{"Cr": 0.07}, {"B": -0.04, "Mo": -0.16}], "moment_within_spheres_of_topmost_atoms_μB": [{"Cr": 3.27, "Mn": 3.07}, {"Cr": 2.44, "Mn": 3.26}], "their_moment_within_spheres_in_the_crystal_μB": [{"Cr": 0.32, "Mn": 2.79}, {"Cr": 0.32, "Mn": 2.79}]}, "ground_state": {"method": "r²SCAN", "program": "dft", "energy_above_hull_meV_per_atom": 59, "magnetic_order": "antiferromagnetic"}, "notes_on_the_results": {"notes": ["The slab was started in the crystal's magnetic order, and no other was tried, but the spins of some Cr atoms near a face turned over.", "The cut breaks 17.4 Mo–B (2.31 to 2.34 Å), 15.4 Mo–Cr (2.61 to 2.64 Å), 11.6 Mo–Mo (2.99 to 3.10 Å), 7.7 Cr–B (2.27 to 2.36 Å), 7.7 Mo–Mn (2.84 to 3.00 Å), 5.8 Mn–B (2.25 to 2.27 Å), 3.9 Cr–Mn (2.62 Å) and 1.9 B–B (1.90 Å) bonds per nm², for the two new faces together.", "Another cut of this face gives 2.87 J/m², as the mean of its two sides."]}, "run_times": {"this_property": ["The learned potential PET-OMat, first guess at the structure, which DFT may not use (20 atoms): 8 s on 4 vCPUs (AMD EPYC).", "The learned potential PET-OMat, screening and relaxations of candidate slabs, 4 runs: from 49 s (at most 96 atoms, 1 face) to 2.9 min (at most 96 atoms, 8 faces) on 16 vCPUs (AMD EPYC), summing to 8.2 min.", "r²SCAN relaxation in a fixed cell, 7 runs (spin-polarised, cell with vacuum): from 3.2 min (40 atoms, 48 k-points, 5 steps) to 19 min (80 atoms, 30 k-points, 6 steps) on 16 vCPUs, summing to 68 min.", "r²SCAN single point, 2 runs (120 atoms, 35 k-points, spin-polarised, cell with vacuum): 9.8 to 16 min each on 32 vCPUs (Intel Xeon).", "r²SCAN single point, 9 runs (spin-polarised): from 32 s (20 atoms, 1,008 k-points) to 7.2 min (40 atoms, 126 k-points, cell with vacuum) on 16 vCPUs, summing to 33 min.", "Together these used 43 vCPU-hours.", "These runs were for 7 cuts of its faces together."]}}